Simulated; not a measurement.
{"formula": "Ca11Al14O32", "space_group": "C2", "property": "point defect", "of": {"defect": "O vacancy", "site": ["O", "4c", 0.2189, 0.2957, 0.6302]}, "method": {"name": "r²SCAN supercell at one k-point, searched from several starting structures in PBEsol, corrected for its size, and set against HSE06's band edges", "program": "VASP 6.6.1, with our DFT code for the band edges and the permittivity, and pydefect 0.10.1 for the correction", "known_error": "Seven anion vacancies' levels were 0.6 eV from measured ones on average; formation energies were 0.5 eV off for Schottky and Frenkel pairs, nearly all in halides, and a like calculation of neutral oxygen vacancies was 0.8 eV off."}, "notes": ["The remaining notes are on the crystal's structure and ground state.", "The gap in r²SCAN is typically 20 to 30% too narrow, by our tests."], "caution": "Some of these results are doubtful; see the notes after them.", "structure": {"cell": {"a": 16.972, "b": 11.986, "c": 11.945, "beta": 134.74}, "sites": [["Ca", "2a", 0, 0, 0], ["Ca", "2a", 0, 0.4742, 0], ["Ca", "2b", 0, 0.7275, 0.5], ["Ca", "4c", 0.1124, 0.8637, 0.8609], ["Ca", "4c", 0.1338, 0.3558, 0.3882], ["Ca", "4c", 0.2477, 0.1111, 0.6321], ["Ca", "4c", 0.2499, 0.6098, 0.8871], ["Al", "2a", 0, 0.7359, 0], ["Al", "2b", 0, 0.9886, 0.5], ["Al", "4c", 0.017, 0.5936, 0.2498], ["Al", "4c", 0.0176, 0.1269, 0.2868], ["Al", "4c", 0.1255, 0.3592, 0.8735], ["Al", "4c", 0.2263, 0.8772, 0.2124], ["Al", "4c", 0.2325, 0.8434, 0.7496], ["Al", "4c", 0.2492, 0.6098, 0.6251], ["O", "4c", 0.0325, 0.2602, 0.7382], ["O", "4c", 0.0434, 0.4652, 0.8492], ["O", "4c", 0.0556, 0.6449, 0.1548], ["O", "4c", 0.0622, 0.0582, 0.4525], ["O", "4c", 0.0644, 0.6787, 0.748], ["O", "4c", 0.0683, 0.0458, 0.8844], ["O", "4c", 0.0948, 0.8274, 0.034], ["O", "4c", 0.1008, 0.8968, 0.6555], ["O", "4c", 0.1475, 0.5534, 0.436], ["O", "4c", 0.1497, 0.1633, 0.3613], ["O", "4c", 0.1805, 0.4235, 0.2456], ["O", "4c", 0.1918, 0.0145, 0.2232], ["O", "4c", 0.1926, 0.7106, 0.6571], ["O", "4c", 0.2148, 0.4128, 0.8607], ["O", "4c", 0.2174, 0.3052, 0.0659], ["O", "4c", 0.2189, 0.2957, 0.6302]], "relaxed_in": "r²SCAN", "starting_structure": "a calculated one from the Materials Project"}, "values": {"host_band_gap_eV": 4.9, "stable_charges": [2, 1, 0], "further_charges_may_be_stable": true, "transition_levels": [{"charges": "+2/+1", "above_valence_band_eV": 2.46, "below_conduction_band_eV": 2.44}, {"charges": "+1/0", "above_valence_band_eV": 3.25, "below_conduction_band_eV": 1.65}], "formation_energy_with_fermi_level_at_valence_band_top_eV": {"+2": -5.31, "+1": -2.85, "0": 0.4}, "formation_energy_with_fermi_level_in_mid_gap_eV": -0.42, "growth_for_these_energies": {"favours_the_defect": "most", "chemical_potentials_from_elements_at_0_K_eV": {"O": -5.55}, "in_equilibrium_with": ["the phases into which the crystal would decompose, in its place", "solid Ca₅Al₆O₁₄ from the Materials Project", "solid CaAl₂ from the Materials Project"]}, "opposite_growth": {"chemical_potentials_from_elements_at_0_K_eV": {"O": -1.1}, "in_equilibrium_with": ["the phases into which the crystal would decompose, in its place", "O₂ gas at 1000 K and 1 bar"], "adds_to_formation_energy_eV": 4.45}, "unpaired_electrons": {"+2": 0, "+1": 1, "0": 0}, "capture_of_a_carrier": {"charge_before": 1, "captures": "hole", "zero_phonon_line_eV": 2.46, "relaxation_energy_eV": 2.45, "mean_phonon_energy_meV": 46, "huang_rhys_factor": null, "classical_barrier_to_nonradiative_capture_eV": 0.0, "emission_peak_if_radiative_eV": null, "emission_width_at_300_K_eV": null}}, "ground_state": {"method": "r²SCAN", "program": "our DFT code", "energy_above_hull_meV_per_atom": 14, "magnetic_order": "none"}, "notes_on_the_results": {"notes": ["Charges from +2 to 0 were calculated, in a supercell of 57 atoms whose images lie 10.4 Å apart. There, at one mean-value k-point, away from Γ, VASP relaxed eight defect structures with PBEsol, and then, with r²SCAN, the best at each charge that the defect held. A relaxation stops, often at its first step in the second functional, once it is predicted to gain under 4 meV more in the first or 8 meV in the second, and that gain is counted. One that runs out of steps may have up to 50 meV left. The size correction (after Kumagai and Oba) uses a static permittivity of 5.8 to 6.3 by axis. Of three sites it is on the one that is lowest at a charge of +2, by 2.30 and 2.53 eV in PBEsol. Its other charges were started only there, and on another site its levels may differ. Of the 16 sites that O has, only three were calculated.", "Aligned by the mean electrostatic potential, HSE06's valence-band top lies 0.75 eV below r²SCAN's, and its conduction-band bottom 0.33 eV above r²SCAN's, whose gap is 3.82 eV with the supercell's settings. Unless it is said below, a deep level stays put while those edges move, so its depth changes by that edge's shift.", "At a charge of +2, one Al atom nearby moves 1.2 Å away from the site, and then has 4 O at 1.71 to 1.90 Å. At a charge of +1, with one unpaired electron and 43% of the atoms' spin on one Al, its nearest Al (at first 1.70 Å away) moves about 0.05 Å outwards. At a charge of 0, its nearest Al (at first 1.70 Å away) moves about 0.1 Å inwards.", "These energies put the crystal 14 meV per atom above its competing phases of other formulas, which is within the functional's error, so it is taken as level with them, which narrows the chemical potentials' range or fixes them.", "At a charge of +1 the defect can capture a hole from the valence-band top, which frees 2.46 eV. The atoms then move, by 10.8 amu^½ Å in mass-weighted distance, and give 2.45 eV to phonons, so the emission peaks at 0.01 eV. Of that relaxation, 0.72 eV is the correction for the cell's size, mostly for the ions' polarisation beyond it. The motion and its forces are only those within the cell. By the forces that set off that motion, the phonons' mean energy is 46 meV, and so the Huang–Rhys factor is 54. That makes the band 0.79 eV wide at half its height in the cold, and 0.94 eV at 300 K. The two states' parabolas cross 0.00 eV up, which is the classical barrier to capture without light. Any error in HSE06's gap passes into these energies. Stiff modes rule the phonons' mean energy, and far softer ones the atoms' motion, so that Huang–Rhys factor can't be trusted. By these energies so much of what the capture frees goes to phonons that it would hardly give light, so its peak and width are only for information. The hole is taken from its band's edge, though by this method it first traps itself in this crystal, by 1.25 eV, which would lower the zero-phonon line by as much. In our tests in GaN, this method's emission peaks were 0.15 to 0.9 eV too low.", "No run was made at a negative charge, since the search stops where PBEsol shows no level of the defect's own for more electrons, so such a state isn't ruled out.", "O₂ is taken as no richer than at 1000 K and 1 bar, and all else is at 0 K. With the Fermi level less than 2.85 eV above the valence-band top its energy is below zero, so it would form until it had pushed the Fermi level back.", "Only the nearest neighbours are listed, so longer bonds may be left out. HSE06 often makes so wide a gap too narrow, by a few tenths of an eV or, in the widest, by over 2 eV, so levels may lie further from one edge or both than is given, and one just inside the true gap may be missed. The edges' error also passes into the formation energies of charged states, and of those with a shallow or localised carrier."]}, "run_times": {"this_property": ["Our DFT code, r²SCAN single point (57 atoms, 16 k-points): 16 s on 16 vCPUs (AMD EPYC).", "Our DFT code, HSE06 single point (57 atoms, 2×2×2 k-mesh): 3.5 min on 32 vCPUs (AMD EPYC).", "Our DFT code, r²SCAN single point with band energies (57 atoms, 3×3×3 k-mesh, bands at 4 k-points): 28 s on 16 vCPUs (AMD EPYC).", "Our DFT code, r²SCAN DFPT Γ-point phonons, permittivity and Born charges with their ground state (57 atoms, 16 k-points, further k-points of its own for the field's response): 6.4 min on 16 vCPUs (AMD EPYC).", "pydefect, finite-size charge corrections, 10 runs: 2 s each on 4 vCPUs (AMD EPYC), summing to 20 s.", "Its runs, timed or not, include those on the perfect crystal, and any on an element, but not those behind its hull of competing phases."]}}